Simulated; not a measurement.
{"formula": "CaSe", "space_group": "Fm-3m", "property": "the gap in a hybrid made for molecules, with unscreened exchange at long range", "method": {"name": "a long-range corrected hybrid, starting from the crystal as relaxed in r²SCAN+rVV10", "program": "dft", "settings": {"hybrid": "LC-wPBE"}, "run_in": "LC-ωPBE", "as_run": ["The DFT code calculated the crystal as relaxed in r²SCAN+rVV10, with no atom moved, in LC-ωPBE, which has no exact exchange at short range and 100% at long range, on PBE."], "in_general": "CAM-B3LYP (Yanai et al., 2004) and LC-ωPBE (Vydrov and Scuseria, 2006) lack a crystal's screening. Spin–orbit coupling and zero-point motion are left out. Allowing for those, in our tests CAM-B3LYP's gaps were 1 to 3 eV too wide in semiconductors and main-group oxides, and LC-ωPBE's 4 to 5, reaching 5 and 7 with partly filled d shells. CAM-B3LYP was within about 1 eV in alkali halides and alkaline-earth fluorides. The DFT code gives the levels and the moments. Our own scripts find the band edges, taking levels between the k-mesh's points from a like hybrid of shorter range."}, "notes": ["The DFT code calculated the crystal as relaxed in r²SCAN+rVV10, with no atom moved, in LC-ωPBE, which has no exact exchange at short range and 100% at long range, on PBE."], "values": {"band_gap_by_LC-ωPBE_in_eV": 7.6}, "structure": {"cell": {"a": 5.909}, "sites": [["Ca", "4a", 0, 0, 0], ["Se", "4b", 0.5, 0.5, 0.5]], "relaxed_in": "r²SCAN+rVV10", "starting_structure": "a measured one from the Crystallography Open Database"}, "notes_on_the_results": {"notes": ["Band gap (LC-ωPBE): 7.60 eV, indirect, from Γ to X. The least direct gap is 8.94 eV, at X. r²SCAN+rVV10's own gap is 2.45 eV, and its least direct gap is 3.41 eV."]}, "run_times": {"this_calculation": ["LC-ωPBE single point (2 atoms, 6×6×6 k-mesh): 4 s on 16 vCPUs (Intel Xeon)."]}}